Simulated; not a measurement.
{"formula": "CaLaNi4Si2", "space_group": "P-6m2", "property": "Bader charges", "method": {"name": "r²SCAN, with Bader's analysis of the density", "program": "our DFT code", "known_error": "In our tests on over 100 crystals, our DFT code's and VASP's mean charges of an element differed by 0.01 e in the median, and by about 0.3 e at most, in perchlorates, where our DFT code's match a calculation with all the electrons."}, "notes": ["A Bader charge is not an oxidation state: in a salt it's usually smaller, and in an alloy it also counts how the atoms share the space.", "Our own script averages the atoms' charges, and gives any maximum of the density on a bond between two like atoms of a non-metal or metalloid to those atoms.", "Electrons between the atoms, as in an electride, count as an atom's unless the density has a maximum there."], "values": {"mean_charges_e": {"Ca": 1.4, "La": 1.45, "Ni": -0.63, "Si": -0.16}, "mean_basin_volumes_Å3": {"Ca": 14.2, "La": 22.6, "Ni": 16.0, "Si": 18.0}}, "structure": {"cell": {"a": 3.988, "c": 9.92}, "sites": [["Ca", "1a", 0, 0, 0], ["La", "1d", "1/3", "2/3", 0.5], ["Ni", "2g", 0, 0, 0.2882], ["Ni", "2h", "1/3", "2/3", 0.2067], ["Si", "2i", "2/3", "1/3", 0.2454]], "relaxed_in": "r²SCAN", "starting_structure": "a calculated one from the Open Quantum Materials Database"}, "ground_state": {"method": "r²SCAN", "program": "our DFT code", "energy_above_hull_meV_per_atom": 10, "magnetic_order": "none"}, "run_times": {"this_property": ["Our DFT code, r²SCAN single point with Bader charges (8 atoms, 735 k-points): 39 s on 4 vCPUs (AMD EPYC)."]}}